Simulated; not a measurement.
{"film": "amorphous Ga₂O₃", "guest": "Ge", "method": "Plane-wave PAW DFT in our DFT code, at Γ, in fixed periodic cells with one added atom of the guest. Many starts were proposed by a learned potential, and r²SCAN found every structure here, with a cutoff of 330 eV, coarse grids and a held total spin. Energies are single points at those structures, with a free spin and the program's search for lower electronic states, in r²SCAN, r²SCAN+rVV10 and PBEsol at 570 eV, and in HSE06 and DD-PBE0 at 510 eV. (The cutoffs are smooth, and the program's warnings quote their upper ends, 10% higher.) Another method may prefer another site, spin or path than r²SCAN's. DD-PBE0 is PBE0 with 1/ε∞ of exact exchange, here 0.29. A full shell with a wide gap was tested for a magnetic state only in r²SCAN. There is no spin–orbit coupling, and no thermal or zero-point term. A cell's highest filled and lowest empty Kohn–Sham levels are given where they lie at the guest, shifted for its images, which can put them outside the gap.", "cells": "The film is modelled by 6 periodic cells, with no surface, which were chosen from 8 for a low energy and a wide gap. First the learned potential PET-MAD-S 1.6 quenched them from the melt at a median rate of about 50 K/ps, with springs to keep hot anions from pairing. r²SCAN, in an earlier build of our DFT code, then aged each by keeping whichever of over 100 local disturbances lowered it, and r²SCAN+rVV10 relaxed it to zero stress. This record uses 2 of them.", "check_against_measurements": "We found no measured energy of solution or charge level to check these against. Ten ions' bonds in silica, two silicate glasses and As₂Se₃ were a mean of 3.7% from those in X-ray absorption, and mostly too long, which missed our mark of 3%. The measured ions have compensating charges nearby, which these lack, and six are in a glass of another composition.", "known_errors": "Cells scatter by a median 0.14 eV, and in 10 trials another seed's first search moved the stablest energy by a mean of 0.15 eV (each about 6% of a typical one), and at worst by 0.65 eV. In cells four times as large, 9 energies at charge +1 moved by a mean of 0.02 eV (about 1%), 16 at +2 by 0.10 eV (2%), and 10 at higher charges by 0.25 eV (5%), and at worst by 0.53 eV. About a tenth of charged sites have a potential that is centred away from the guest, and can be further off. VASP's r²SCAN, at the same structures, differed from 21 energies of solution by a mean of 0.04 eV (1.5%). A search twice as hard found a site over 0.1 eV lower for 16 of 81 charges, and ended that much higher for 3. Real films have rarer and deeper sites, and other defects, than a few small cells do, and their density may differ.", "film_alone": {"atoms_in_a_cell": {"Ga": 42, "O": 63}, "density_g_per_cm3": 5.33, "r²SCAN_permittivity_at_Γ_as_a_median_of_three_cells": {"static": 11.27, "optical": 3.47}, "gap_at_Γ_eV": {"r²SCAN": 2.6, "r²SCAN+rVV10": 2.55, "PBEsol": 1.95, "HSE06": 3.78, "DD-PBE0": 4.93}}, "definitions": "An energy of solution is that of moving one atom from its own crystal (diamond-type Ge, relaxed in each semilocal method on a dense mesh), or from the vacuum, to the lowest site found in a cell. Any electrons go to or from the middle of that method's gap. A real contact sets another Fermi level, and each eV higher adds the charge × 1 eV, so a negative energy needn't mean that the metal dissolves. A charge is the whole cell's, and needn't be the guest's oxidation state. Its images are corrected by Kumagai and Oba's scheme. Charges from 0 to +4 were tried. A learned potential relaxed over 100 starts in a cell, in its voids and its bonds, and at each charge r²SCAN relaxed the lowest few and some others. In cell 1 r²SCAN also started from low sites found there for Fe, Cu and Pt. In cell 2 r²SCAN also started from low sites found there for Cu and Mn. The guest replaces no atom, so a slow reaction with the film could end lower. A charge has values only if r²SCAN leaves no loose electron, hole or spin in the film in at least half of the cells, though the film's own bonds may take up or give a pair of electrons. A level under 0 or over the gap lies in a band. Two of the film's atoms count as bonded up to 0.33 Å over their covalent radii's sum, unless both are Si, Ge, B or P and they share two or more N, O or C neighbours. A bond is listed as broken or made only if their distance also changes by over 0.5 Å, and a metal's contacts with metals, Si or Ge aren't listed.", "references'_moments_μB": {"the_free_atom": 2.0}, "methods_agree_on": {"the_sign_from_its_crystal": true, "the_sign_from_the_free_atom": true}, "doubts": ["Some of these results are doubtful; see the notes after them."], "notes_on_the_results": {"doubts": ["At charge +2 in cell 2, a site that was lower only by the film's own settling was passed over.", "At charge +3 in cell 1, in r²SCAN, r²SCAN+rVV10, PBEsol, HSE06 and DD-PBE0, an electron lies in the film, away from the guest.", "At charge +3 in cell 1, the program questions the state or energy in HSE06 and DD-PBE0 (gap_may_close).", "At charge +3 in cell 2, the film ends 0.73 eV lower in r²SCAN once the guest is taken out again, and that gain isn't counted.", "At charge +4 in cell 2, the film ends 0.73 eV lower in r²SCAN once the guest is taken out again, and that gain isn't counted."]}, "run_times": ["the guest's starting places, by geometry alone, 2 runs: 7 to 13 s each on 4 vCPUs (AMD EPYC 9755).", "relaxations with a learned potential, and not DFT, 20 runs (106 atoms): 4 to 17 s each on one shared H100.", "relaxations at each charge, in r²SCAN at the searches' cutoff, in our DFT code, 2 runs (106 atoms): 83 to 93 s each on one H100.", "relaxations at each charge, in r²SCAN at the searches' cutoff, in our DFT code, 9 runs (106 atoms): 186 to 670 s each on 4 vCPUs (AMD EPYC 9755).", "relaxations of the film with the guest taken out, in r²SCAN at the searches' cutoff, in our DFT code, 9 runs (105 atoms): 114 to 1,143 s each on 4 vCPUs (AMD EPYC 9755).", "single points in r²SCAN, with the search for lower states, in our DFT code, 9 runs (105 atoms): 55 to 296 s each on 8 vCPUs (AMD EPYC 9755).", "single points in r²SCAN, then r²SCAN+rVV10, then PBEsol, with the search for lower states, in our DFT code, 10 runs (105 to 106 atoms): 54 to 391 s each on 8 vCPUs (AMD EPYC, AMD EPYC 9755).", "single points in HSE06, then DD-PBE0, with the search for lower states, in our DFT code, 2 runs (105 atoms): 13 s each on one H200.", "single points in HSE06, then DD-PBE0, with the search for lower states, in our DFT code, 8 runs (106 atoms): 15 to 40 s each on one H100.", "the free atom in r²SCAN, in our DFT code (1 atoms): 193 s on 8 vCPUs (AMD EPYC).", "the free atom in r²SCAN+rVV10, in our DFT code (1 atoms): 156 s on 8 vCPUs (AMD EPYC).", "the free atom in PBEsol, in our DFT code (1 atoms): 48 s on 8 vCPUs (AMD EPYC).", "the free atom in HSE06, in our DFT code (1 atoms): 116 s on 8 vCPUs (AMD EPYC).", "the free atom in DD-PBE0, in our DFT code (1 atoms): 151 s on 8 vCPUs (AMD EPYC 9755).", "the guest's own crystal, relaxed in r²SCAN, in our DFT code (2 atoms): 9 s on 8 vCPUs (AMD EPYC).", "the guest's own crystal, relaxed in r²SCAN+rVV10, in our DFT code (2 atoms): 16 s on 8 vCPUs (AMD EPYC).", "the guest's own crystal, relaxed in PBEsol, in our DFT code (2 atoms): 8 s on 8 vCPUs (AMD EPYC)."]}